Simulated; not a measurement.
{"formula": "SrCd3Br8", "space_group": "R-3m", "property": "electric field gradients and quadrupole couplings", "method": {"name": "r²SCAN+rVV10", "program": "dft", "known_error": "In our tests on 74 crystals, 83 quadrupole couplings of various elements lay typically 10% from the measured ones, and within 25% four times in five, though small ones can be far off."}, "notes": ["The gradients are for atoms at rest. Vzz is the tensor's principal value of largest size. A coupling is the size of eQVzz/h, for the isotope's tabulated quadrupole moment Q (Stone, IAEA, INDC(NDS)-0833, 2021). A site's number counts its element's sites in the structure's order.", "The remaining notes are on the crystal's structure and ground state.", "The gap of a halide in r²SCAN+rVV10 is typically 25 to 35% too narrow, by our tests."], "caution": "Some of these results are doubtful; see the notes after them.", "structure": {"cell": {"a": 8.217, "c": 18.88}, "sites": [["Sr", "3a", 0, 0, 0], ["Cd", "9e", 0.5, 0, 0], ["Br", "6c", 0, 0, 0.2513], ["Br", "18h", 0.155, 0.845, 0.5827]], "relaxed_in": "r²SCAN+rVV10", "starting_structure": "a calculated one from the Alexandria database"}, "values": {"sites": {"Sr": {"Vzz_1e21_V_per_m2": 1.92, "asymmetry": 0.0, "isotope": "87Sr", "quadrupole_coupling_size_MHz": 14.2, "highest_NQR_line_MHz": 2.36}, "Cd": {"Vzz_1e21_V_per_m2": 2.32, "asymmetry": 0.82}, "Br1": {"Vzz_1e21_V_per_m2": -7.45, "asymmetry": 0.0, "Vzz_axis": "along c", "isotope": "79Br", "quadrupole_coupling_size_MHz": 55.6, "highest_NQR_line_MHz": 27.8}, "Br2": {"Vzz_1e21_V_per_m2": -12.5, "asymmetry": 0.7, "Vzz_axis": "towards a neighbouring Sr", "isotope": "79Br", "quadrupole_coupling_size_MHz": 93.3, "highest_NQR_line_MHz": 50.3}}}, "ground_state": {"method": "r²SCAN+rVV10", "program": "dft", "energy_above_hull_meV_per_atom": 38, "magnetic_order": "none"}, "notes_on_the_results": {"notes": ["By Löwdin's projections, Br1's p orbital along the axis of Vzz holds 1.89 electrons, and the two across it 1.86 each on average; Br2's p orbital along the axis of Vzz holds 1.88 electrons, and the two across it 1.83 each on average. These counts move charge from anions to cations, so they compare only between sites with like neighbours, and to about 0.03 electron. In our tests an imbalance of under 0.2 electron followed the gradient poorly.", "Where the asymmetry is near 1, Vzz's sign and axis say little."]}, "run_times": {"this_property": ["r²SCAN+rVV10 single point with electric field gradients (12 atoms, 5×5×5 k-mesh): 28 s on 4 vCPUs (Intel Xeon).", "r²SCAN+rVV10 single point (12 atoms, 5×5×5 k-mesh): 38 s on 4 vCPUs (Intel Xeon).", "Together these used 4.4 vCPU-minutes."]}}